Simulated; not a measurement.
{"formula": "CoSn3", "space_group": "I4_1/acd", "property": "electric field gradients and quadrupole couplings", "method": {"name": "r²SCAN", "program": "dft", "known_error": "In our tests on 74 crystals, none a known magnet or with a U, 83 quadrupole couplings lay typically 10% from the measured ones, but small ones can be far off, and in four salts with nearly degenerate d orbitals Fe's Mössbauer splittings were mostly 1.6 to 3 times too large."}, "notes": ["The gradients are for atoms at rest. Vzz is the tensor's principal value of largest size. A coupling is the size of eQVzz/h, for the isotope's tabulated quadrupole moment Q (Stone, IAEA, INDC(NDS)-0833, 2021). A site's number counts its element's sites in the structure's order.", "Spin–orbit coupling is left out, which can move the gradients at and beside Sn. In our tests it moved some heavy elements' by next to nothing, and Bi's in Bi₂Se₃ by over half.", "The gradients are those of the magnetic state, whose order, uneven filling of the orbitals or slight distortion can give a site a gradient or an asymmetry that the structure's symmetry forbids. Where it makes a site's atoms differ, the largest is given. An NQR line leaves out the hyperfine field of that order, which would split it.", "The remaining notes are on the crystal's structure and ground state.", "r²SCAN puts the magnetic metals Cr, Fe and Co too low in energy beside many of their compounds, so one that has been made can seem unstable, most of all where that element is among its competing phases. r²SCAN puts grey tin, the reference for Sn, about 0.1 eV per atom too far below white tin, the metal (against the real difference in Mehl et al., arXiv:2010.07168). So a metal's formation energy can be about 0.1 eV too high for each Sn atom, as our fit to measured intermetallics also finds, with a wide scatter. That changes its energy above the hull only where elemental Sn is a competing phase.", "r²SCAN can give a metal moments that are too large, or that the real one lacks, and can choose the wrong order."], "caution": "Some of these results are doubtful; see the notes after them.", "values": {"sites": {"Co": {"Vzz_1e21_V_per_m2": -0.24, "asymmetry": 0.09, "Vzz_axis": "at right angles to c", "isotope": "59Co", "quadrupole_coupling_size_MHz": 2.43, "highest_NQR_line_MHz": 0.521}, "Sn1": {"Vzz_1e21_V_per_m2": 11.3, "asymmetry": 0.72}, "Sn2": {"Vzz_1e21_V_per_m2": 12.8, "asymmetry": 0.49}}}, "structure": {"origin_choice": 2, "cell": {"a": 6.268, "c": 34.27}, "sites": [["Co", "16d", 0, 0.25, 0.3355], ["Sn", "16f", 0.162, 0.412, 0.125], ["Sn", "32g", 0.199, 0.0522, 0.0424]], "relaxed_in": "r²SCAN", "starting_structure": "a calculated one from the Materials Project"}, "ground_state": {"method": "r²SCAN", "program": "dft", "energy_above_hull_meV_per_atom": 91, "magnetic_order": "antiferromagnetic"}, "notes_on_the_results": {"notes": ["At Co, a coarser mesh of k-points changes the gradient by 18%.", "Among the atoms of Co, Vzz lies along 4 different directions.", "By Löwdin's projections, Co's d orbitals hold 8.02 electrons, and dxy + dx²−y² − (dxz + dyz)/2 − dz² is −0.02, with z along the axis of Vzz. These counts move charge from anions to cations, so they compare only between sites with like neighbours, and to about 0.03 electron. A positive imbalance makes Vzz more positive, but uneven p orbitals, which aren't counted, often outweigh it.", "At Sn1 and Sn2, a coarser mesh of k-points may change the gradient by up to a quarter, or by 0.04 × 10²¹ V/m² where it is small."]}, "run_times": {"this_property": ["r²SCAN single point with electric field gradients, 2 runs (32 atoms, spin-polarised): 94 s (100 k-points) and 4.0 min (144 k-points) on 16 vCPUs (AMD EPYC).", "r²SCAN single point (32 atoms, 128 k-points, spin-polarised): 3.5 min on 16 vCPUs (AMD EPYC).", "Together these used 2.4 vCPU-hours."]}}